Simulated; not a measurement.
{"formula": "K4Si23", "space_group": "Pm-3n", "property": "Bader charges", "method": {"name": "r²SCAN, with Bader's analysis of the density", "program": "our DFT code", "known_error": "In our tests on over 100 crystals, our DFT code's and VASP's mean charges of an element differed by 0.01 e in the median, and by about 0.3 e at most, in perchlorates, where our DFT code's match a calculation with all the electrons."}, "notes": ["Sites are numbered by element in the order of the structure's list, and are given only where an element's atoms differ by 0.05 e or more.", "A Bader charge is not an oxidation state: in a salt it's usually smaller, and in an alloy it also counts how the atoms share the space.", "Our own script averages the atoms' charges, and gives any maximum of the density on a bond between two like atoms of a non-metal or metalloid to those atoms.", "Electrons between the atoms, as in an electride, count as an atom's unless the density has a maximum there."], "values": {"mean_charges_e": {"K": 0.76, "Si": -0.13}, "charges_of_unlike_sites_e": {"Si1": -0.09, "Si2": -0.09, "Si3": -0.17}, "mean_basin_volumes_Å3": {"K": 19.0, "Si": 20.4}}, "structure": {"cell": {"a": 10.294}, "sites": [["K", "2a", 0, 0, 0], ["K", "6c", 0.25, 0, 0.5], ["Si", "6d", 0.25, 0.5, 0], ["Si", "16i", 0.1849, 0.1849, 0.1849], ["Si", "24k", 0, 0.1186, 0.3066]], "relaxed_in": "r²SCAN", "starting_structure": "a calculated one from the Materials Project"}, "ground_state": {"method": "r²SCAN", "program": "our DFT code", "energy_above_hull_meV_per_atom": 11, "magnetic_order": "none"}, "notes_on_the_results": {"notes": ["The remaining notes are on the crystal's structure and ground state.", "The ground state's Fermi level lies about 0.7 eV above a gap of about 1.3 eV, with 8 electrons between them for every 54 atoms."]}, "run_times": {"this_property": ["Our DFT code, r²SCAN single point with Bader charges (54 atoms, 5×5×5 k-mesh): 25 s on 16 vCPUs (AMD EPYC)."]}}